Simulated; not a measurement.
{"step": "PtF6* + BH2* → PtF5* + BH2F*", "face": "Pt(111)", "about": "Part of a network of reactions for the thermal atomic layer deposition of Pt on itself. The slab was cut from the crystal at rev-vdW-DF2's lattice (a = 3.954 Å), and is 6.8 Å thick, with its lowest 50% of atoms held. In rev-vdW-DF2's tests of this slab with Cl, CO and an adatom, a finer k-mesh than the energies' moved an energy of adsorption by up to 0.02 eV (1.5%), a wider cell (where the site was the same) by 0.03 eV (1.7%), and more held layers by 0.04 eV (2.7%), where the percentages are of those energies' mean size.", "method": "Plane-wave PAW DFT in our DFT code. rev-vdW-DF2 made the structures and vibrations, from starts that learned potentials proposed, and r²SCAN+rVV10, optB88-vdW and RPBE are single points on those structures. optB88-vdW is close kin to rev-vdW-DF2, so their agreement shows little, and RPBE has no dispersion, so it binds large fragments too weakly. A star marks what is adsorbed. Each fragment is alone in its cell on a clean face, where a film that grows is crowded and rough. Energies are electronic, with no zero-point energy unless they say so. The slab is Pt76, with its lowest 38 atoms held, in a cell of 1.29 nm² by 25 Å, with a dipole correction. Its k-mesh is 2×2 shifted for structures and 3×3 shifted for energies, which are extrapolated from a Gaussian smearing of 0.2 eV. Each energy had a search for lower electronic states. rev-vdW-DF2's also tested for a magnet, and the other methods have spin only where it found one. Reactants and products are each at their lowest found, and apart, from runs that aren't among those timed here. For a metal complex that any cycle doses, a whole silane, H2, O2, O3 and N2O, that is only among the forms in which it lands from the gas.", "search": "The learned potential PET-MAD began 36 scans and 80 guesses with the bonds half made, and refined the lowest.", "known_errors": ["Against 9 binding energies of H, O and small molecules on Ru, Rh and Ir, derived from measurements, the mean absolute error was 0.33 eV (29% of the mean size) in rev-vdW-DF2, 0.49 (43%) in r²SCAN+rVV10, 0.33 (29%) in optB88-vdW and 0.29 (25%) in RPBE. In rev-vdW-DF2, all of them were too strong. RPBE's error is mostly that of NH₃ and two alkanes, which it binds too weakly or not at all. In rev-vdW-DF2, 7 differences between them of over 0.2 eV (0.61 on average) were 25% off, and 100% had the right sign. So rev-vdW-DF2 missed our pass mark (0.2 eV and 25%, with differences under 50% off and 85% right in sign). Trends between faces are barely tested. No measured case had a halogen, a precursor or a large ligand, or was on Mo or a compound.", "In all 26 whole reactions that were checked against tabulated enthalpies (of metal halides, carbonyls and RuO₄), all four methods put the way from the gaseous precursor to the film too far uphill, by a mean 1.6 to 1.9 eV a molecule (47% to 57% of the mean size). Their spread doesn't show this error, and how it's shared among the steps is unknown.", "A random 162 steps were searched again on PET-MAD alone, about three times as hard and from another seed. In rev-vdW-DF2 its top was over 0.1 eV lower (about 14% of a typical barrier) in 24, and that much higher in 11. Only 10 of the lower ones were converged saddles that lead to the products, and those were at most 0.5 eV lower.", "As a test of the program alone, VASP made r²SCAN+rVV10 single points on the same structures for 1099 steps of smaller fragments without spin. Its barriers differed from our DFT code's by a mean 0.004 eV (0.6% of their mean size), and by at most 0.03."], "outcome": "Its barrier is unknown, which doesn't show that the step is slow. The search with the potential found no path from these reactants to these products.", "notes": ["BH2F* has no energy, as it relaxed to BF* + 2 H*.", "PtF6* is taken as it lands from the gas, with no full bond from its Pt to the slab. A form with one may be much lower, and may be the one in which it lands on another face."], "run_times": ["a search for a fragment's poses with the learned potential PET-MAD (83 atoms): 979 s on 16 vCPUs (Intel Xeon).", "a search for a step's saddles with the learned potential PET-MAD (86 atoms): 3,641 s on 16 vCPUs (Intel Xeon)."]}